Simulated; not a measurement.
{"formula": "Bi2InNbO7", "space_group": "Imma", "property": "band gap", "method": {"name": "HSE06, without phonons or spin–orbit coupling, but for the values that name the coupling", "program": "dft", "known_error": "In our tests on 25 oxides of early transition metals to which it gave 2 to 4 eV, HSE06 missed the measured gap, mostly an edge of absorption, by 0.4 eV on average, and was usually too wide."}, "notes": ["The change that spin–orbit coupling makes to the gap is from HSE06 made self-consistent with it.", "Coordinates of k are in the reciprocal axes of the conventional cell."], "values": {"band_gap_eV": 3.1, "gap_type": "direct", "valence_top_at": "zone-boundary point k = (0, 0, 1)", "conduction_bottom_at": "zone-boundary point k = (0, 0, 1)", "least_direct_gap_eV": 3.1, "band_gap_with_spin_orbit_eV": 2.71, "least_direct_gap_with_spin_orbit_eV": 2.71}, "measured": ["Measured on Bi2InNbO7 (Fd-3m): band gap 2.7 eV.", "Measured on Bi2InNbO7 (Fd-3m): optical gap 2.7 eV (powder, diffuse reflectance)."], "structure": {"cell": {"a": 7.479, "b": 7.578, "c": 10.682}, "sites": [["Bi", "4a", 0, 0, 0], ["Bi", "4c", 0.25, 0.25, 0.25], ["In", "4d", 0.25, 0.25, 0.75], ["Nb", "4b", 0, 0, 0.5], ["O", "4e", 0, 0.25, 0.1295], ["O", "4e", 0, 0.25, 0.4518], ["O", "4e", 0, 0.25, 0.8492], ["O", "16j", 0.1955, 0.0259, 0.6256]], "relaxed_in": "r²SCAN", "starting_structure": "a calculated one from the Materials Project"}, "ground_state": {"method": "r²SCAN", "program": "dft", "energy_above_hull_meV_per_atom": 58, "band_gap_eV": 2.38, "band_gap_with_spin_orbit_eV": 2.03, "magnetic_order": "none"}, "run_times": {"this_property": ["HSE06 single point with band energies (22 atoms, 3×3×3 k-mesh, bands at 6 k-points): 23 s on 16 vCPUs (AMD EPYC).", "HSE06 single point (22 atoms, 16 k-points): 13 s on 16 vCPUs (AMD EPYC).", "HSE06+SOC single point (22 atoms, 16 k-points): 71 s on 16 vCPUs (AMD EPYC).", "Together these used 29 vCPU-minutes."]}}